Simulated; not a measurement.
{"formula": "Ba3Ni2P4", "space_group": "C2/m", "property": "band gap", "method": {"name": "HSE06, without phonons or spin–orbit coupling", "program": "dft", "known_error": "In our tests HSE06 closed several narrow gaps, of up to 0.3 eV, and an optical one of 0.75 eV. A zero can also be false where the real crystal has a lower symmetry."}, "structure": {"cell": {"a": 16.455, "b": 4.126, "c": 7.036, "beta": 115.52}, "sites": [["Ba", "2a", 0, 0, 0], ["Ba", "4i", 0.1492, 0, 0.5754], ["Ni", "4i", 0.3325, 0, 0.0452], ["P", "4i", 0.2061, 0, 0.1051], ["P", "4i", 0.4753, 0, 0.3259]], "relaxed_in": "r²SCAN", "starting_structure": "a calculated one from the Alexandria database"}, "values": {"band_gap_eV": 0.0}, "ground_state": {"method": "r²SCAN", "program": "dft", "energy_above_hull_meV_per_atom": 108, "band_gap_eV": 0.0, "magnetic_order": "none"}, "run_times": {"this_property": ["HSE06 single point with band energies (9 atoms, 80 k-points, bands at 10 k-points): 23 s on 16 vCPUs (AMD EPYC)."]}}